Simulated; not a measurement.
{"formula": "Cu2ZnSnSe4", "space_group": "I-4", "property": "core-level binding energy in X-ray photoemission", "of": {"line": "Sn 3d5/2"}, "method": {"name": "HSE06 without the valence electrons' spin–orbit coupling, with a core electron taken out of one atom in a supercell of 64 atoms, and the valence electrons relaxed (ΔSCF)", "program": "dft", "known_error": "In our tests without moments, this calculation in HSE06 put 15 measured lines of elements past Ti too low by 0.4 to 2.8 eV, so only differences between one element's crystals should be set against measurements."}, "notes": ["Counted from the valence band's top, an energy tells as much of that top as of the atom's charge, and a spectrum that is counted from the Fermi level would lie higher.", "The energies are the calculation's own, with no measured line to set their scale. In the supercell, the DFT code's search for a lower state of the electrons was off. Satellites, vibrations and surfaces are left out.", "The remaining notes are on the crystal's structure and ground state.", "r²SCAN puts Cu's and Ag's filled d levels too high, so such a compound's gap is typically 0.6 to 1.1 eV too narrow, and can close."], "caution": "Some of these results are doubtful; see the notes after them.", "values": {"binding_energy_from_the_valence_band_top_eV": null, "counted_from": "the valence band's top"}, "structure": {"cell": {"a": 5.699, "c": 11.383}, "sites": [["Cu", "2a", 0, 0, 0], ["Cu", "2c", 0, 0.5, 0.25], ["Zn", "2b", 0, 0, 0.5], ["Sn", "2d", 0, 0.5, 0.75], ["Se", "8g", 0.2332, 0.2591, 0.1201]], "relaxed_in": "r²SCAN", "starting_structure": "a calculated one from the Materials Project"}, "ground_state": {"method": "r²SCAN", "program": "dft", "energy_above_hull_meV_per_atom": 6, "magnetic_order": "none"}, "notes_on_the_results": {"notes": ["The hole leaves the supercell charged, and the permittivity with which that is corrected for couldn't be calculated. So the energies are too low, by up to about 1.5 eV in a supercell of the usual size, and aren't counted as this crystal's values. The range over the sites needs no such correction.", "These are the figures that aren't counted. Sn 483.20 eV. The same calculation in plain r²SCAN gives 485.94 eV. Part of that difference is the core's own, and alike in all of the element's crystals."]}, "run_times": {"this_property": ["HSE06 single point (8 atoms, 72 k-points): 20 s on 16 vCPUs (AMD EPYC).", "HSE06 ΔSCF core-level binding energy from a ground state and a spin-polarised core-hole run (64 atoms, 9 k-points): 39 min on 32 vCPUs (Intel Xeon).", "r²SCAN single point (8 atoms, 72 k-points): 8 s on 4 vCPUs (AMD EPYC).", "r²SCAN ΔSCF core-level binding energy from a ground state and a spin-polarised core-hole run (64 atoms, 9 k-points): 3.6 min on 16 vCPUs (AMD EPYC).", "Together these used 22 vCPU-hours."]}}